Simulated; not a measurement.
{"formula": "BiVO4", "space_group": "Pbcn", "property": "Seebeck coefficient against doping and temperature", "of": {"carriers": "holes"}, "method": {"name": "Boltzmann equation at a constant relaxation time, on HSE06's bands with spin–orbit coupling, as our own script fitted them to its levels and r²SCAN's", "program": "The DFT code and BoltzTraP2 26.3.1", "known_error": "In our only tests with gaps over 1 eV in r²SCAN, on three oxides and TiCoSb, whose gaps reach 2.2 eV, it fell short of all 14 measured coefficients, typically by a third. Our checks add no k-points between the lines that a note describes, so a value can occasionally be off by several times what they show, above all where many bands cross near an edge, as in a supercell."}, "notes": ["Each mass is that of one parabolic band with as many holes and the same conductivity or Seebeck coefficient.", "The values without an axis are for grains of all orientations side by side.", "While one sign of carrier conducts, the coefficient depends on how the relaxation time changes with energy, and not on its length. The second set of values has scattering in proportion to the density of states, which in doped crystals missed measurements by more, nearly always falling short, and sometimes had the wrong sign.", "Doping only moves the Fermi level in the static crystal's bands, which is crude at 10²¹ per cm³. Phonon drag and polarons are left out, and whether the crystal can be so doped or so heated isn't calculated.", "The remaining notes are on the crystal's structure and ground state.", "A real form can lie above another if it is made at high pressure or temperature. DFT can also misrank two forms, as r²SCAN puts rutile above anatase, and hcp Co above bcc.", "With spin–orbit coupling a gap in r²SCAN is usually too narrow, so it needn't be nearer the real one than the gap without."], "caution": "Some of these results are doubtful; see the notes after them.", "structure": {"cell": {"a": 5.023, "b": 11.979, "c": 5.307}, "sites": [["Bi", "4c", 0, 0.1148, 0.25], ["V", "4c", 0, 0.3935, 0.25], ["O", "8d", 0.1467, 0.3076, 0.0436], ["O", "8d", 0.2442, 0.0343, 0.9154]], "relaxed_in": "r²SCAN", "starting_structure": "a measured one from the Crystallography Open Database"}, "values": {"net_doping_per_cm3": [1e+18, 1e+19, 1e+20, 1e+21], "seebeck_coefficient_microvolt_per_K": {"300 K": [643, 446, 255, 100], "600 K": [739, 541, 344, 159], "900 K": [783, 585, 387, 194]}, "seebeck_coefficient_with_scattering_by_density_of_states_microvolt_per_K": {"300 K": [567, 370, 184, 50], "600 K": [677, 479, 285, 117], "900 K": [742, 543, 347, 166]}, "seebeck_coefficient_by_axis_microvolt_per_K": {"a": {"300 K": [635, 438, 252, 104], "600 K": [737, 539, 342, 156], "900 K": [776, 577, 379, 184]}, "b": {"300 K": [638, 440, 247, 80], "600 K": [718, 520, 323, 134], "900 K": [759, 561, 363, 169]}, "c": {"300 K": [655, 457, 263, 106], "600 K": [752, 554, 357, 173], "900 K": [800, 602, 404, 212]}}, "conductivity_over_relaxation_time_1e18_per_ohm_m_s": {"300 K": [0.026, 0.26, 2.5, 21], "600 K": [0.021, 0.21, 2.0, 18], "900 K": [0.017, 0.17, 1.7, 16]}, "conductivity_over_relaxation_time_by_axis_1e18_per_ohm_m_s": {"a": {"300 K": [0.03, 0.3, 2.8, 24], "600 K": [0.023, 0.23, 2.3, 20], "900 K": [0.019, 0.19, 1.9, 17]}, "b": {"300 K": [0.019, 0.19, 1.9, 14], "600 K": [0.013, 0.13, 1.3, 11], "900 K": [0.01, 0.1, 1.0, 8.6]}, "c": {"300 K": [0.03, 0.3, 2.9, 26], "600 K": [0.026, 0.26, 2.5, 24], "900 K": [0.023, 0.23, 2.3, 22]}}, "fermi_level_below_the_valence_band_top_eV": {"300 K": [-0.13, -0.07, 0.0, 0.09], "600 K": [-0.32, -0.2, -0.08, 0.07], "900 K": [-0.53, -0.35, -0.17, 0.03]}, "conductivity_mass_in_electron_masses": {"300 K": [1.1, 1.1, 1.1, 1.3], "600 K": [1.4, 1.4, 1.4, 1.6], "900 K": [1.6, 1.6, 1.6, 1.8]}, "seebeck_mass_in_electron_masses": {"300 K": [3.2, 3.2, 3.3, 3.6], "600 K": [3.4, 3.4, 3.4, 3.3], "900 K": [3.1, 3.1, 3.1, 3.0]}, "highest_power_factor_over_relaxation_time_1e10_W_per_m_K2_s": {"300 K": 23, "600 K": 46, "900 K": 60}, "doping_at_that_power_factor_per_cm3": {"300 K": 5e+20, "600 K": 9e+20, "900 K": 1e+21}, "seebeck_coefficient_at_that_power_factor_microvolt_per_K": {"300 K": 140, "600 K": 168, "900 K": 194}, "gap_of_these_bands_eV": 3.49}, "ground_state": {"method": "r²SCAN", "program": "dft", "energy_above_hull_meV_per_atom": 8, "magnetic_order": "none"}, "notes_on_the_results": {"notes": ["The bands are r²SCAN's, corrected by a fit to HSE06's own levels at 38 k-points. Near the edges the fit misses a point that is left out of it by about 5 meV, on average.", "The bands have a gap of 3.49 eV.", "Within 0.3 eV of their top, the valence bands have maxima at a point near k = (0.44, 0, 0) (2 valleys) and at a point near k = (0, 0, 0.44) (2 valleys, 0.01 eV lower). Here k is in the reciprocal axes of the conventional cell. Valleys with a barrier of under 15 meV between them count as one. Where two bands cross, the interpolation can make the crossing look like a valley.", "The sums count the calculated bands' states within 1.2 eV of the band edges, with BoltzTraP2's limit on the Fermi function's argument (fd._FD_XMAX) set to 60. For the second set, our script finds the mean squared velocity at each energy in bins of 0.005 meV, on up to eight randomly shifted k-meshes.", "BoltzTraP2 interpolated the bands from 477 k-points that symmetry leaves distinct, and misses further points near the edges by about 3 meV. The crystal's lattice planes lie up to 12.0 Å apart, so each k-point near a band edge was put on a line of 12 across the zone, at right angles to those planes. As a check, the sums were repeated with lines of half as many, and with a Fourier series that is smoother from one line to the next, each time with other random shifts. That changes the given tables of Seebeck coefficients and conductivities by 4% or less, with a coefficient's size taken as at least 86 μV/K and at most 500.", "The highest power factor is sought among the dopings of 10¹⁷ to 10²¹ per cm³ that give the coefficient the carriers' own sign, and leave the Fermi level within 0.5 eV of the gap. At 900 K it is still rising at one of those limits.", "The remaining notes are on the crystal's structure and ground state.", "The crystal lies 8 meV per atom above another structure of this formula, one from the Materials Project in space group I4_1/a.", "Without spin–orbit coupling, a wide gap in r²SCAN of an oxide of Bi is typically within about 10% of the measured edge of absorption."]}, "run_times": {"this_property": ["r²SCAN+SOC single point with band energies, 11 runs (24 atoms, 32 k-points): from 33 s (bands at 8 k-points) to 2.3 min (bands at 60 k-points) on 16 vCPUs, summing to 14 min.", "Gaussian-process model of a hybrid's correction to the bands, 3 runs: 1 to 2 s each on 4 vCPUs, summing to 5 s.", "HSE06+SOC single point with band energies, 5 runs (24 atoms, 18 k-points, bands at 6 k-points, light settings): 2.1 to 4.5 min each on 32 vCPUs (AMD EPYC), summing to 14 min.", "BoltzTraP2, band interpolation and Boltzmann transport, 3 runs (24 atoms, 16 bands): from 23 s (340 irreducible k-points) to 29 s (477 irreducible k-points) on 4 vCPUs (AMD EPYC), summing to 77 s.", "BoltzTraP2, band interpolation and search for valleys (24 atoms, 16 bands, 242 irreducible k-points): 4 s on 4 vCPUs (AMD EPYC).", "Together these used 11 vCPU-hours."]}}